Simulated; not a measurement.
{"formula": "PbSe", "space_group": "Fm-3m", "property": "orbital make-up of the electronic states", "method": {"name": "r²SCAN+rVV10, with Löwdin's projections of the states", "program": "our DFT code", "known_error": "In our tests on 61 crystals, our DFT code and VASP agreed within 0.05 eV on a centre and 1 point on a share nine times in ten, but another choice of orbitals often changes a share by 10 to 60% of itself, and typically moves a centre by 0.1 eV, or by 0.3 for an early metal's d and 0.7 for a metal's p."}, "notes": ["Our DFT code projects the states on free atoms' orbitals, made orthogonal by Löwdin's method, and our own script averages over energy, so counts and shares are approximate.", "A shell's centre is the mean energy of the middle 80% of its filled states, over all its element's atoms, and its marks are the means around their 10% and 90% points. Its count includes its share of the bonds, so a formally empty shell has one too.", "Energies are from the valence-band top, and states are counted down to −17 eV. A shell may have gaps between its marks, so its centre is a mean and needn't be a level. Weight in a distant band can pull a mark far out, and the centre too.", "The shares of the highest filled and the lowest empty state are means over any states that are degenerate with them. Those within 0.3 eV can differ, since a flatter band nearby can outweigh that state.", "The rest of the states lies in shells that aren't named, such as most elements' outer s, or in no orbital, as between the atoms.", "These states are calculated without spin–orbit coupling, which would split Pb 6p and Se 4p, and could mix or swap the make-up of the band edges.", "The remaining notes are on the crystal's structure and ground state.", "Without spin–orbit coupling, the gap in r²SCAN+rVV10 of a compound of Pb, Bi or Po can be far wider than the real one, as it is in PbTe and Bi₂Te₃.", "With spin–orbit coupling a gap in r²SCAN+rVV10 is usually too narrow, so it needn't be nearer the real one than the gap without."], "values": {"filled_shells": {"Pb 6s": {"electrons_per_atom": 1.9, "centre_eV": -7.59, "lower_mark_eV": -9.6, "upper_mark_eV": -1.7}, "Pb 6p": {"electrons_per_atom": 1.6, "centre_eV": null, "lower_mark_eV": null, "upper_mark_eV": -1.6}, "Se 4p": {"electrons_per_atom": 4.6, "centre_eV": -2.5, "lower_mark_eV": -5.6, "upper_mark_eV": -1.0}}, "shares_within_0.3_eV_of_the_valence_band_top_percent": {"Se 4p": 64, "Pb 6s": 24, "Pb 6p": 9, "the rest": 3}, "shares_within_0.3_eV_of_the_conduction_band_bottom_percent": {"Pb 6p": 71, "Se 4p": 7, "Pb 6s": 1, "the rest": 21}, "shares_of_the_highest_filled_state_percent": {"Se 4p": 70, "Pb 6s": 28, "the rest": 2}, "shares_of_the_lowest_empty_state_percent": {"Pb 6p": 76, "the rest": 24}}, "structure": {"cell": {"a": 6.14}, "sites": [["Pb", "4a", 0, 0, 0], ["Se", "4b", 0.5, 0.5, 0.5]], "relaxed_in": "r²SCAN+rVV10", "starting_structure": "a measured one from the Crystallography Open Database"}, "ground_state": {"method": "r²SCAN+rVV10", "program": "our DFT code", "energy_above_hull_meV_per_atom": 0, "magnetic_order": "none"}, "notes_on_the_results": {"notes": ["Part of Pb 6p lies far down, among the s bands, which pull its lower mark down to −12.6 eV, and can pull its centre too, which comes out at −4.04 eV, so neither is given as a value.", "The remaining notes are on the crystal's structure and ground state.", "An estimate puts this formula's other structure higher. It rests on a stored DFT result in our DFT code's r²SCAN+rVV10."]}, "run_times": {"this_property": ["Our DFT code, r²SCAN+rVV10 single point with density of states (2 atoms, 8×8×8 k-mesh, 16×16×16 k-mesh for the density of states): 4 s on 4 vCPUs (AMD EPYC)."]}}